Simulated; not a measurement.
{"formula": "ZnMn2Se4", "space_group": "Fd-3m", "property": "magnetocrystalline anisotropy and orbital moments", "method": {"name": "r²SCAN with spin–orbit coupling, by second variation with a local stand-in for r²SCAN's exchange–correlation kernel in the spins' response", "program": "dft", "known_error": "We haven't tested its orbital moments against measurements."}, "notes": ["Orbital moments are means over a site's atoms, within atomic spheres, in second variation, and positive where parallel to the atom's spin.", "The finest k-mesh has 125 points, with 167 empty bands and a smearing of 0.1 eV.", "The remaining notes are on the crystal's structure and ground state.", "Without a U, r²SCAN can turn an insulating sulfide or selenide with moments into a metal, as r²SCAN did GaV₄S₈ in our tests, though most such metals had no gap in HSE06 either.", "r²SCAN can give a metal moments that are too large, or that the real one lacks, and can choose the wrong order."], "caution": "The crystal's structure or ground state is in some doubt; see the notes after the results.", "values": {"anisotropy_constant_MJ_per_m3": null, "spin_magnetisation_T": 0.62, "orbital_moments_μB": {"spins along a": {"Mn": 0.015, "Se": 0.009}}}, "structure": {"origin_choice": 2, "cell": {"a": 10.656}, "sites": [["Zn", "8a", 0.125, 0.125, 0.125], ["Mn", "16d", 0.5, 0.5, 0.5], ["Se", "32e", 0.2578, 0.2578, 0.2578]], "relaxed_in": "r²SCAN", "starting_structure": "a calculated one from the Materials Project"}, "ground_state": {"method": "r²SCAN", "program": "dft", "energy_above_hull_meV_per_atom": 33, "magnetic_order": "ferromagnetic"}, "notes_on_the_results": {"notes": ["Spin–orbit coupling is added to the collinear state by second variation. In r²SCAN the spin moments within atomic spheres are Zn 0.03, Mn 3.97, Se −0.09 μB.", "The crystal and its order are cubic, so to second order in the coupling no direction is favoured. The fourth-order constant that is left isn't calculated. In a metal it is usually some hundredths of a MJ/m³, but can be much more where an atom has a large orbital moment.", "The remaining notes are on the crystal's structure and ground state.", "The Mn ions lie on a symmetry axis and, by a rough count from the net moment, may have their d level partly filled, and no run started from a Jahn–Teller distortion that alternates from ion to ion. So r²SCAN could have missed a gap that needs such a distortion, or an order of the orbitals or charges."]}, "run_times": {"this_property": ["r²SCAN single point with force-theorem magnetic anisotropy (14 atoms, 5×5×5 k-mesh, spin-polarised): 70 s on 4 vCPUs (AMD EPYC)."]}}